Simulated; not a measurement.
{"formula": "Ga2Se2S", "space_group": "Cc", "property": "large polarons", "method": {"name": "r²SCAN, by Fröhlich's model and Feynman's solution of it, from the band masses, the Born charges and the vibrations at Γ", "program": "dft", "known_error": "In our tests on six simple semiconductors and halides, the electrons' coupling lay within 20% of the value that follows from measurements in five (listed by Devreese, arXiv:cond-mat/0004497) and was half of it in CuCl (whose measured phonon we took from memory), and holes, edges of d or f bands and compounds of Pb, Bi or Po weren't tested."}, "notes": ["Spin–orbit coupling is left out. Where an edge is made of the levels of Se, other than s levels, it can change that carrier's mass severalfold, and the other values change with the mass.", "Masses are in electron masses, at the polar phonons' energy from each band edge, and α is the Fröhlich coupling. The model leaves out short-range forces, which can trap a carrier whatever its α.", "The remaining notes are on the crystal's structure and ground state.", "The gap in r²SCAN is typically 20 to 30% too narrow, by our tests."], "values": {"electron_frohlich_coupling": 0.603, "electron_polaron_binding_meV": 17, "electron_polaron_mass_m_e": 0.24, "hole_frohlich_coupling": 1.33, "hole_polaron_binding_meV": 39, "hole_polaron_mass_m_e": 1.3, "mean_longitudinal_polar_phonon_meV": 27}, "structure": {"cell": {"a": 11.644, "b": 6.607, "c": 7.24, "beta": 120.56}, "sites": [["Ga", "4a", 0, 0.0718, 0], ["Ga", "4a", 0.1558, 0.4101, 0.482], ["Se", "4a", 0.2063, 0.0881, 0.6332], ["Se", "4a", 0.3614, 0.3937, 0.1094], ["S", "4a", 0.0328, 0.4127, 0.107]], "relaxed_in": "r²SCAN", "starting_structure": "a calculated one from the Open Quantum Materials Database"}, "ground_state": {"method": "r²SCAN", "program": "dft", "energy_above_hull_meV_per_atom": 15, "magnetic_order": "none"}, "notes_on_the_results": {"notes": ["ε∞ is 6.44 and ε₀ is 10.2, and 1/ε∞ − 1/ε₀, as a mean over directions, is 0.0568. The longitudinal polar modes that screen most lie between 8 and 43 meV. One mean stands for them only roughly.", "Electrons, at Γ: the conductivity mass is 0.21, and α uses ⟨√m⟩² = 0.21. Summed over the polar modes, α is 0.60, and with a mean phonon of 28 meV the length √(ħ/2mω) is 25.6 Å. The polaron is bound by 16.7 meV, and its mass is 0.24.", "Holes, at Γ: the conductivity mass is 0.82, and α uses ⟨√m⟩² = 1.2. Summed over the polar modes, α is 1.33, and with a mean phonon of 29 meV the length √(ħ/2mω) is 10.5 Å. The polaron is bound by 39.1 meV, and its mass is 1.3. With the band's anisotropy, the coupling adds to the polaron's mass, to first order, as α = 2.39 would in a round band. By direction and band, the masses run from about 0.22 to 12 or more, so one mass stands for them only roughly.", "Each band within 0.12 eV of an edge is calculated out to 0.4 Å⁻¹ from it, and interpolated smoothly between the calculated directions. The conductivity mass is from the carriers' mean squared speed in those bands, by Boltzmann's weights. Their kT is set to two fifths of the phonons' energy, so that a parabolic band's current would be carried at that energy.", "For the coupling and the range of masses, a band is taken as a parabola in each direction, which understates α and the polaron's mass where it flattens further out. Where it doesn't reach the phonons' energy, the parabola is fitted where it comes nearest to that, and is rough. In the coupling, a split-off band counts by its Boltzmann factor at 300 K, or is left out if it's over 0.04 eV away and flat in some direction. A polaron's mass is the conductivity mass times the factor that Feynman's whole solution gives for the ellipsoid that best fits its band.", "The remaining notes are on the crystal's structure and ground state.", "Another structure of this formula, one from OQMD in space group Cc too but with its atoms arranged differently, lies 11 meV per atom below the crystal."]}, "run_times": {"this_property": ["r²SCAN DFPT Γ-point phonons, permittivity and Born charges with their ground state (10 atoms, 4×4×4 k-mesh, 6×6×6 k-mesh for the density and further k-points of its own for the field's response): 4.8 min on 16 vCPUs (Intel Xeon).", "r²SCAN single point with band energies (10 atoms, 48 k-points, bands at 105 k-points): 19 s on 16 vCPUs (Intel Xeon).", "Together these used 82 vCPU-minutes."]}}